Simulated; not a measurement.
{"formula": "CaBi2MnO6", "space_group": "R3", "property": "surface energy and band edges", "of": {"face": "(1 1 -2 3)", "terminations": ["half a plane of Bi, with O at 0.33 Å beneath it as cut", "half a plane of Bi, with Ca at 0.42 Å beneath it as cut"]}, "method": {"name": "r²SCAN+U (U = 1.7 eV on Mn) on a slab", "program": "dft"}, "notes": ["The cut leaves half of one plane on each side, and a face that ends in a whole plane can have very different values.", "The slab's two sides differ, so its energy and stress are their means, and any pair of numbers is in the order of the terminations.", "With a U, the d or f electrons at a face may have several states, and no other was sought.", "The slab is bare and stoichiometric. A learned potential (PET-OMat) chose its cut.", "The values leave out spin–orbit coupling.", "The remaining notes are on the crystal's structure and ground state.", "In our tests on oxides, the gap in r²SCAN with a U missed measured ones by 0.5 eV on average, and was about as often too wide as too narrow.", "With spin–orbit coupling a gap in r²SCAN+U is usually too narrow, so it needn't be nearer the real one than the gap without.", "r²SCAN+U can choose the wrong magnetic order, or give one to a crystal that really has none."], "caution": "Some of these results are doubtful; see the notes after them.", "structure": {"cell": {"a": 5.716, "c": 14.227}, "sites": [["Ca", "3a", 0, 0, 0], ["Bi", "3a", 0, 0, 0.2208], ["Bi", "3a", 0, 0, 0.7238], ["Mn", "3a", 0, 0, 0.5131], ["O", "9b", 0.0482, 0.77, 0.5992], ["O", "9b", 0.0914, 0.3421, 0.1113]], "relaxed_in": "r²SCAN+U (U = 1.7 eV on Mn)", "starting_structure": "a calculated one from the Alexandria database", "slab": {"atoms": 320, "thickness_A": 19.6, "surface_cell": {"a": 11.56, "b": 19.8, "gamma": 73.4}}}, "values": {"mean_surface_energy_J_per_m2": null, "ionisation_energy_eV": null, "electron_affinity_eV": null}, "ground_state": {"method": "r²SCAN+U", "program": "dft", "energy_above_hull_meV_per_atom": 68, "magnetic_order": "antiferromagnetic"}, "notes_on_the_results": {"notes": ["As cut, the slab has an electric field inside, from a polar cut or from charge that passes between its sides, and it wasn't relaxed. Another termination of this face needn't have one. Such a field tilts a slab's levels, and makes its energy depend on its thickness. So its figures are unreliable, and none is given as a value.", "The cut breaks 9.1 Bi–O (2.30 to 2.52 Å), 5.5 Ca–O (2.21 to 2.36 Å) and 3.6 Mn–O (1.91 to 1.93 Å) bonds per nm², for the two new faces together."], "on_the_method": {"known_error": "None applies, since it gives no value."}}, "run_times": {"this_property": ["The learned potential PET-OMat, first guess at the structure, which DFT may not use (20 atoms): 10 s on 4 vCPUs (Intel Xeon).", "The learned potential PET-OMat, screening and relaxations of candidate slabs, 9 runs: from 8 s (at most 96 atoms) to 12 min (at most 200 atoms, 8 faces) on 16 vCPUs, summing to 28 min.", "r²SCAN+U single point, 33 runs (spin-polarised): from 9 s (20 atoms, 40 k-points) to 16 min (120 atoms, 35 k-points, cell with vacuum) on 16 vCPUs, summing to 2.0 h.", "r²SCAN+U single point, 6 runs (spin-polarised, cell with vacuum): from 16 min (320 atoms, 4 k-points) to 45 min (320 atoms, 15 k-points) on 32 vCPUs (Intel Xeon), summing to 2.8 h.", "r²SCAN+U relaxation in a fixed cell, 4 runs (spin-polarised, cell with vacuum): from 2.2 min (60 atoms, 4 k-points, 7 steps) to 10 min (160 atoms, 6 k-points, 10 steps) on 16 vCPUs (AMD EPYC), summing to 18 min.", "r²SCAN+U relaxation in a fixed cell (160 atoms, 16 k-points, spin-polarised, cell with vacuum, 6 steps): 27 min on 32 vCPUs (Intel Xeon).", "r²SCAN+U single point with band energies (160 atoms, 30 k-points, bands at 14 k-points, spin-polarised, cell with vacuum): 51 min on 32 vCPUs (Intel Xeon).", "r²SCAN+U single point with band energies (20 atoms, 24 k-points, bands at 1 k-point, spin-polarised): 32 s on 4 vCPUs (Intel Xeon).", "r²SCAN+U single point with band energies (100 atoms, 12 k-points, bands at 17 k-points, spin-polarised, cell with vacuum): 5.9 min on 16 vCPUs (AMD EPYC).", "HSE06 single point with band energies (20 atoms, 24 k-points, bands at 2 k-points, spin-polarised): 82 s on 16 vCPUs (AMD EPYC).", "HSE06 single point (100 atoms, 4 k-points, spin-polarised, cell with vacuum): 20 min on 16 vCPUs (Intel Xeon).", "Together these used 182 vCPU-hours.", "These runs were for 10 cuts of its faces together."]}}